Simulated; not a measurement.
{"formula": "Ti2PdSn", "space_group": "I4/mmm", "property": "a calculation that gave no result", "of": {"calculation": "magnetocrystalline anisotropy", "settings": {"functional": "r2SCAN", "self-consistent": false}}, "method": {"name": "magnetocrystalline anisotropy, for the crystal as relaxed in r²SCAN", "program": "dft"}, "notes": ["The remaining notes are on the crystal's structure and ground state.", "r²SCAN can give a metal moments that are too large, or that the real one lacks, and can choose the wrong order."], "structure": {"cell": {"a": 4.029, "c": 8.501}, "sites": [["Ti", "4d", 0, 0.5, 0.25], ["Pd", "2a", 0, 0, 0], ["Sn", "2b", 0, 0, 0.5]], "relaxed_in": "r²SCAN", "starting_structure": "a calculated one from the Alexandria database"}, "ground_state": {"method": "r²SCAN", "program": "dft", "energy_above_hull_meV_per_atom": 5, "magnetic_order": "ferromagnetic"}, "notes_on_the_results": {"notes": ["The anisotropy is not settled, since the spins' response to spin–orbit coupling could not be solved."]}, "run_times": {"this_calculation": ["r²SCAN single point with force-theorem magnetic anisotropy, stopped by an error (4 atoms, 600 k-points, spin-polarised): 13 s on 16 vCPUs (AMD EPYC)."]}}